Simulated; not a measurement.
{"formula": "La2InO2", "space_group": "I4/mmm", "property": "shifts of the vibrations at Γ with pressure", "method": {"name": "harmonic modes at Γ, from force constants by displacements in r²SCAN, in cells with 1% less and more volume, with the shape and atoms relaxed, in the same magnetic order", "program": "Our DFT code, with our own scripts for the modes and their slopes", "known_error": "We haven't tested a magnet's slopes against measurement, but in 14 insulators without moments, half of 62 measured slopes, all under 10 cm⁻¹ per GPa, were met within 0.4."}, "notes": ["A Grüneisen parameter is −d ln ν/d ln V, and a slope is that times the frequency over the bulk modulus, both at zero pressure and 0 K.", "In our tests, two codes' Grüneisen parameters differed by up to 0.15 for lines above 170 cm⁻¹, and mostly by up to 0.4 for those from 90 to 150, and none under 90 was compared. For a line near 90 cm⁻¹ that pressure softens fast, they were −5.9 and −4.4.", "Polar modes are taken at their transverse frequencies.", "The magnetic order lowers the symmetry, and so splits some lines. Their means are given.", "The remaining notes are on the crystal's structure and ground state.", "r²SCAN can choose the wrong magnetic order, or give one to a crystal that really has none."], "caution": "The crystal's structure or ground state is in some doubt; see the notes after the results.", "structure": {"cell": {"a": 4.119, "c": 14.016}, "sites": [["La", "4e", 0, 0, 0.3352], ["In", "2a", 0, 0, 0], ["O", "4d", 0, 0.5, 0.25]], "relaxed_in": "r²SCAN", "starting_structure": "a calculated one from the Alexandria database"}, "values": {"highest_mode_slope_cm-1_per_GPa": 6.8, "highest_mode_gruneisen_parameter": 0.9, "least_gruneisen_parameter_of_modes_from_50_cm-1": 0.68, "modes": [{"frequency_cm-1": 68, "symmetry": "Eu", "allowed_in": "infrared", "gruneisen_parameter": 3.1, "slope_cm-1_per_GPa": 3.9, "kinetic_energy_and_motion": "In 73%, La 25%"}, {"frequency_cm-1": 76, "symmetry": "A2u", "allowed_in": "infrared", "gruneisen_parameter": 3.4, "slope_cm-1_per_GPa": 4.6, "kinetic_energy_and_motion": "In 72%, La 28%"}, {"frequency_cm-1": 122, "symmetry": "Eg", "allowed_in": "Raman", "gruneisen_parameter": 0.8, "slope_cm-1_per_GPa": 1.7, "kinetic_energy_and_motion": "La 100%"}, {"frequency_cm-1": 190, "symmetry": "A1g", "allowed_in": "Raman", "gruneisen_parameter": 0.87, "slope_cm-1_per_GPa": 3.0, "kinetic_energy_and_motion": "La 100%"}, {"frequency_cm-1": 284, "symmetry": "B1g", "allowed_in": "Raman", "gruneisen_parameter": 0.73, "slope_cm-1_per_GPa": 3.8, "kinetic_energy_and_motion": "O 100%; stretches La–O"}, {"frequency_cm-1": 303, "symmetry": "Eu", "allowed_in": "infrared", "gruneisen_parameter": 1.27, "slope_cm-1_per_GPa": 7.0, "kinetic_energy_and_motion": "O 90%; stretches La–O"}, {"frequency_cm-1": 382, "symmetry": "A2u", "allowed_in": "infrared", "gruneisen_parameter": 0.68, "slope_cm-1_per_GPa": 4.8, "kinetic_energy_and_motion": "O 92%; stretches La–O"}, {"frequency_cm-1": 416, "symmetry": "Eg", "allowed_in": "Raman", "gruneisen_parameter": 0.9, "slope_cm-1_per_GPa": 6.8, "kinetic_energy_and_motion": "O 100%; stretches La–O"}], "bulk_modulus_GPa": 55, "percent_change_of_axes_for_1_percent_of_volume": {"a": 0.26, "c": 0.49}}, "ground_state": {"method": "r²SCAN", "program": "our DFT code", "energy_above_hull_meV_per_atom": 20, "magnetic_order": "antiferromagnetic"}, "repeats": [{"of": "the vibrations' shifts with pressure", "report": ["The three cells' force constants were calculated again, by displacements in VASP with r²SCAN, which gives a Grüneisen parameter of 0.53 at 191 cm⁻¹ and 0.88 at 414 cm⁻¹. The strained cells and the bulk modulus are the first calculation's, and weren't repeated."]}], "notes_on_the_results": {"notes": ["A separate calculation of its harmonic spectrum, by frozen waves, found no imaginary mode at its own wavevectors.", "The remaining notes are on the crystal's structure and ground state.", "In r²SCAN, a gap as narrow as this crystal's is often half the real one, or less."]}, "run_times": {"this_property": ["Our DFT code, r²SCAN relaxation in a fixed cell, 6 runs (10 atoms, 160 k-points, spin-polarised): from 9 s (1 step) to 70 s (3 steps) on 16 vCPUs (AMD EPYC), summing to 2.2 min.", "Our DFT code, r²SCAN finite-difference Γ-point phonons with their ground state, 3 runs (10 atoms, 160 k-points, spin-polarised): 2.1 to 6.7 min each on 16 vCPUs, summing to 11 min.", "Together these used 3.6 vCPU-hours."]}}